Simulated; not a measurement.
{"material": "V₃Pt on Ge(001)", "family": "metallic compounds on silicon and germanium", "design": {"semiconductor": "Ge", "face": "(001)", "contact": "V3Pt"}, "name": "V₃Pt on Ge(001)", "semiconductor": "Ge", "semiconductor_face": "(001)", "contact": "V3Pt", "contact_structure": "relaxed from COD 1538794", "contact_space_group": "Pm-3n", "spin": "none, so any magnetic order is left out", "terminating_element": null, "segregated_element": null, "method": "Periodic cells of alternating semiconductor and contact, each with two interfaces and its own orientation of the contact, which takes the strain. The learned potential PET-MAD chose each cell's endings and arrangement. Our DFT code then relaxed all but the semiconductor's middle in r²SCAN (PAW, 480 eV). A barrier joins r²SCAN's Fermi level to the bulk's HSE06 band edges through the electrostatic potential in that middle, with spin–orbit coupling in the valence edge. It and the interface energy are means of the cell's two interfaces. The interface energy is against the bulk semiconductor and the strained contact, whose strain energy is the learned potential's, at the chemical potentials given, which are in the middle of any range that is left free, and against the pure element for any added atoms. That with no reservoir has each cell at the potentials that favour it least, of those that the two crystals allow. A relaxation has settled once its forces are under 0.12 eV/Å and the next step promises under 0.03 eV, or once they are under 0.35 eV/Å and two steps have gained under 0.03 eV.", "check_against_measurements": {"summary": "This method failed its comparison with measurements on such contacts. Against published barriers of 12 compound contacts on Si and Ge, half of them sputtered nitrides and most with one reading, it was 0.30 eV off (root mean square). The difference between two contacts was 0.36 eV off, which is worse than the 0.26 eV of predicting none, and had the right sign in only 7 of 18 pairs that differ by 0.2 eV or more. Three of the nitrides, including the worst miss, had an amorphous layer at the interface, which the calculation lacks, but it fails without them too. SiGe and interface energies are unchecked. So these values are this method's, and aren't known to be a real contact's.", "properties": {}}, "known_limit": "In the comparison with measurements, six of the seven contacts on Ge whose electron barriers were calculated under 0.35 eV measure 0.49 to 0.60 eV. So a low calculated electron barrier on Ge, or a high one for holes, is probably not a real contact's.", "notes": ["every interface is clean and at 0 K; the search lets the outer 3 to 4 Å of each crystal mix, which for a reactive metal can take up most or all of the contact, as that may be only 11 Å thick", "the search is short and can miss the lowest arrangement, and the barriers have no image lowering or band bending", "the k-mesh is shifted to leave out the zone's centre, so states at a band's very edge aren't sampled; a negative barrier means that the Fermi level lies in the band, and its size is rough", "VASP supplied the band edges' small steps from the k-mesh to the true extrema, and the spin–orbit shift"], "caution": "Some of these results are doubtful; see the notes after them.", "electron_barrier_eV": 0.66, "hole_barrier_eV": -0.0, "hse06_band_gap_eV": 0.65, "interface_energy_J_per_m2": 1.05, "interface_energy_with_no_reservoir_J_per_m2": 1.29, "values_are": "means over the cells", "cells_without_a_result": 0, "barrier_standard_error_eV": 0.14, "barrier_standard_error_is": "from the 0.14 eV by which such a contact's cells usually scatter", "chemical_potentials_against_the_elements_eV": {"Ge": 0.0, "V": -0.32, "Pt": -0.97}, "cells": [{"contact_face": "(110)", "contact_strains_percent": [2.8, -3.1], "area_angstrom2": 96.6, "formula": "Ge86Pt21V72", "electron_barrier_eV": 0.66, "hole_barrier_eV": -0.0, "interface_energy_J_per_m2": 1.05, "rough_electron_barriers_at_the_semiconductors_upper_and_lower_faces_from_the_field_in_its_middle_eV": [0.74, 0.58], "depth_of_the_deepest_atom_whose_bonding_differs_from_the_bulks_angstrom": 4.4, "k_mesh": [4, 2, 1], "largest_force_eV_per_angstrom": 0.117, "relaxation_settled": true, "thickest_mixed_layer_angstrom": 1.7, "contact_atoms": 93, "contact_atoms_over_3.6_angstrom_from_the_semiconductors": 54, "structure_from_the_learned_potential": {"lattice_angstrom": [[8.027, 0.0, 0.0], [0.0, 12.04, 0.0], [2.289, -3.241, 32.622]], "species": ["Pt", "Pt", "Pt", "Pt", "Pt", "Pt", "V", "V", "V", "V", "V", "V", "V", "V", "V", "V", "V", "V", "V", "V", "V", "V", "V", "V", "Ge", "Ge", "Ge", "Ge", "Ge", "Ge", "Pt", "Pt", "Ge", "Ge", "Ge", "Ge", "Ge", "Ge", "Ge", "Ge", "Ge", "Ge", "Ge", "Ge", "Ge", "Ge", "Ge", "Ge", "Ge", "Ge", "Ge", "Ge", "Ge", "Ge", "Ge", "Ge", "Ge", "Ge", "Ge", "Ge", "Ge", "Ge", "Ge", "Ge", "Ge", "Ge", "Ge", "Ge", "Ge", "Ge", "Ge", "Ge", "Ge", "Ge", "Ge", "Ge", "Ge", "Ge", "Ge", "Ge", "Ge", "Ge", "Ge", "Ge", "Ge", "Ge", "Ge", "Ge", "Ge", "Ge", "Ge", "Ge", "Ge", "Ge", "Ge", "Ge", "Ge", "Ge", "Ge", "Ge", "Ge", "Ge", "Ge", "Pt", "Ge", "Ge", "Ge", "Ge", "Ge", "Ge", "Ge", "Ge", "Ge", "V", "V", "V", "V", "V", "V", "V", "V", "V", "V", "V", "V", "V", "V", "V", "V", "V", "V", "Pt", "Pt", "Pt", "Pt", "Pt", "Pt", "V", "V", "V", "V", "V", "V", "V", "V", "V", "V", "V", "V", "V", "V", "V", "V", "V", "V", "Pt", "Pt", "Pt", "Pt", "Pt", "Pt", "V", "V", "V", "V", "V", "V", "V", "V", "V", "V", "V", "V", "V", "V", "V", "V", "V", "V"], "cartesian_positions_angstrom": [[2.97, 4.128, -13.668], [6.955, 4.112, -13.629], [4.294, 8.095, -13.588], [5.615, 12.123, -13.66], [1.612, 12.095, -13.664], [8.293, 8.094, -13.529], [7.6, 1.586, -12.884], [4.956, 2.6, -12.8], [2.299, 6.592, -12.704], [4.951, 5.593, -12.702], [2.286, 9.616, -12.721], [7.645, 10.62, -12.797], [0.947, 4.075, -12.051], [2.281, 2.071, -12.106], [4.983, 10.134, -11.986], [3.621, 0.104, -11.985], [7.637, 6.078, -11.783], [6.275, 8.101, -11.8], [3.694, 7.628, -10.992], [6.322, 3.572, -11.024], [6.202, 0.564, -11.029], [0.971, 8.63, -10.955], [3.452, 4.468, -11.024], [1.115, 11.721, -11.002], [8.241, 1.954, -10.506], [4.292, 2.084, -10.433], [1.712, 6.225, -10.269], [2.988, 10.18, -10.329], [5.478, 5.923, -10.249], [7.138, 10.278, -10.384], [0.655, 4.192, -9.497], [5.148, 9.243, -9.393], [7.094, 7.688, -9.323], [2.067, 8.219, -8.589], [1.931, 0.304, -8.568], [6.039, 4.028, -8.594], [2.54, 2.845, -8.698], [5.941, -0.112, -8.578], [3.952, 12.009, -7.107], [0.11, 7.939, -7.075], [7.956, 12.035, -7.115], [4.187, 8.207, -7.302], [4.076, 3.964, -7.067], [8.071, 4.036, -7.085], [4.046, 1.973, -5.65], [4.024, 6.108, -5.802], [3.992, 10.037, -5.668], [-0.015, 1.999, -5.688], [0.008, 5.982, -5.642], [-0.008, 10.027, -5.708], [6.02, 10.033, -4.257], [6.02, 2.007, -4.257], [6.02, 6.02, -4.257], [2.007, 10.033, -4.257], [2.007, 2.007, -4.257], [2.007, 6.02, -4.257], [6.02, 12.04, -2.838], [6.02, 4.013, -2.838], [6.02, 8.027, -2.838], [2.007, 12.04, -2.838], [2.007, 4.013, -2.838], [2.007, 8.027, -2.838], [0.0, 8.027, -1.419], [0.0, 0.0, -1.419], [0.0, 4.013, -1.419], [4.013, 8.027, -1.419], [4.013, 0.0, -1.419], [4.013, 4.013, -1.419], [0.0, 10.033, 0.0], [0.0, 2.007, 0.0], [0.0, 6.02, 0.0], [4.013, 10.033, 0.0], [4.013, 2.007, 0.0], [4.013, 6.02, 0.0], [2.007, 6.02, 1.419], [2.007, 10.033, 1.419], [2.007, 2.007, 1.419], [6.02, 6.02, 1.419], [6.02, 10.033, 1.419], [6.02, 2.007, 1.419], [2.007, 8.027, 2.838], [2.007, 12.04, 2.838], [2.007, 4.013, 2.838], [6.02, 8.027, 2.838], [6.02, 12.04, 2.838], [6.02, 4.013, 2.838], [4.013, 4.013, 4.257], [4.013, 8.027, 4.257], [4.013, 0.0, 4.257], [8.027, 4.013, 4.257], [8.027, 8.027, 4.257], [8.027, 0.0, 4.257], [4.076, 5.968, 5.692], [3.833, 9.952, 5.842], [4.024, 2.115, 5.764], [8.041, 5.975, 5.665], [7.888, 9.99, 5.702], [7.85, 2.112, 5.778], [5.916, 0.179, 7.022], [2.028, 5.442, 7.022], [6.071, 5.258, 7.045], [5.926, 9.165, 7.134], [1.924, 2.451, 7.164], [5.9, 2.649, 7.46], [3.022, 8.172, 7.886], [0.423, 0.171, 8.028], [0.822, 9.607, 8.003], [2.881, 11.026, 8.866], [5.196, 6.765, 8.977], [3.953, 3.018, 8.985], [7.908, 2.922, 8.998], [1.065, 6.771, 8.993], [6.396, 10.875, 9.092], [1.911, 4.38, 9.42], [7.166, 8.409, 9.514], [7.096, 5.267, 9.599], [4.561, 9.19, 9.674], [1.958, 1.37, 9.572], [4.65, 0.606, 9.578], [1.931, 8.895, 10.351], [7.292, 0.855, 10.466], [0.606, 10.871, 10.41], [4.533, 4.892, 10.611], [3.19, 6.872, 10.544], [5.92, 2.861, 10.583], [5.916, 7.346, 11.334], [0.588, 3.365, 11.349], [3.255, 11.388, 11.334], [0.522, 6.353, 11.37], [3.241, 2.38, 11.352], [5.894, 10.374, 11.419], [7.934, 8.876, 12.127], [2.541, 4.86, 12.194], [1.246, 0.851, 12.156], [6.577, 4.855, 12.226], [3.878, 8.865, 12.208], [5.262, 0.848, 12.194], [1.897, 10.396, 12.981], [4.565, 6.394, 13.067], [7.268, 2.373, 13.052], [1.877, 7.356, 13.032], [4.567, 3.33, 13.085], [7.269, 11.369, 13.017], [7.246, 6.877, 13.871], [1.895, 2.845, 13.887], [4.574, 10.88, 13.864], [0.554, 4.86, 13.931], [3.24, 0.854, 13.902], [5.917, 8.868, 13.898], [0.557, 9.361, 14.712], [3.22, 5.342, 14.744], [5.922, 1.347, 14.741], [3.226, 8.382, 14.757], [5.912, 4.377, 14.769], [0.568, 0.37, 14.727], [1.22, 6.864, 15.598], [3.908, 2.861, 15.618], [6.585, 10.891, 15.567], [5.232, 6.856, 15.603], [7.924, 2.864, 15.62], [2.564, 10.879, 15.558], [7.24, 8.387, 16.424], [1.894, 4.376, 16.48], [4.57, 0.37, 16.418], [7.252, 5.349, 16.468], [1.906, 1.342, 16.446], [4.571, 9.356, 16.421], [4.558, 4.857, 17.321], [7.255, 0.858, 17.262], [1.89, 8.868, 17.25], [5.917, 2.877, 17.33], [0.558, 10.898, 17.285], [3.221, 6.834, 17.327], [5.904, 7.334, 18.137], [0.567, 3.35, 18.214], [3.23, 11.362, 18.091], [0.569, 6.373, 18.176], [3.225, 2.404, 18.177], [5.91, 10.419, 18.105]]}, "structure_relaxed_in_r2scan": {"lattice_angstrom": [[8.027, 0.0, 0.0], [0.0, 12.04, 0.0], [2.292, -3.255, 32.597]], "species": ["Pt", "Pt", "Pt", "Pt", "Pt", "Pt", "V", "V", "V", "V", "V", "V", "V", "V", "V", "V", "V", "V", "V", "V", "V", "V", "V", "V", "Ge", "Ge", "Ge", "Ge", "Ge", "Ge", "Pt", "Pt", "Ge", "Ge", "Ge", "Ge", "Ge", "Ge", "Ge", "Ge", "Ge", "Ge", "Ge", "Ge", "Ge", "Ge", "Ge", "Ge", "Ge", "Ge", "Ge", "Ge", "Ge", "Ge", "Ge", "Ge", "Ge", "Ge", "Ge", "Ge", "Ge", "Ge", "Ge", "Ge", "Ge", "Ge", "Ge", "Ge", "Ge", "Ge", "Ge", "Ge", "Ge", "Ge", "Ge", "Ge", "Ge", "Ge", "Ge", "Ge", "Ge", "Ge", "Ge", "Ge", "Ge", "Ge", "Ge", "Ge", "Ge", "Ge", "Ge", "Ge", "Ge", "Ge", "Ge", "Ge", "Ge", "Ge", "Ge", "Ge", "Ge", "Ge", "Ge", "Pt", "Ge", "Ge", "Ge", "Ge", "Ge", "Ge", "Ge", "Ge", "Ge", "V", "V", "V", "V", "V", "V", "V", "V", "V", "V", "V", "V", "V", "V", "V", "V", "V", "V", "Pt", "Pt", "Pt", "Pt", "Pt", "Pt", "V", "V", "V", "V", "V", "V", "V", "V", "V", "V", "V", "V", "V", "V", "V", "V", "V", "V", "Pt", "Pt", "Pt", "Pt", "Pt", "Pt", "V", "V", "V", "V", "V", "V", "V", "V", "V", "V", "V", "V", "V", "V", "V", "V", "V", "V"], "cartesian_positions_angstrom": [[2.975, 4.138, -13.667], [6.959, 4.108, -13.62], [4.279, 8.096, -13.592], [5.626, 12.15, -13.674], [1.602, 12.084, -13.666], [8.308, 8.113, -13.547], [7.641, 1.608, -12.861], [4.932, 2.588, -12.821], [2.269, 6.59, -12.694], [4.958, 5.607, -12.695], [2.31, 9.635, -12.709], [7.602, 10.619, -12.785], [0.961, 4.059, -12.031], [2.269, 2.081, -12.106], [4.988, 10.15, -11.998], [3.62, 0.112, -11.998], [7.618, 6.094, -11.782], [6.291, 8.083, -11.818], [3.62, 7.668, -11.006], [6.283, 3.554, -11.066], [6.203, 0.546, -11.065], [1.027, 8.654, -10.959], [3.451, 4.44, -11.02], [1.136, 11.738, -11.024], [8.224, 1.934, -10.46], [4.295, 2.075, -10.419], [1.71, 6.182, -10.236], [3.002, 10.213, -10.316], [5.436, 5.962, -10.242], [7.154, 10.275, -10.369], [0.529, 4.191, -9.466], [5.157, 9.203, -9.404], [7.153, 7.685, -9.353], [2.095, 8.177, -8.573], [1.937, 0.37, -8.568], [6.022, 3.998, -8.632], [2.51, 2.922, -8.679], [5.908, -0.15, -8.601], [3.94, 11.996, -7.113], [0.112, 7.936, -7.094], [7.948, 12.03, -7.148], [4.222, 8.192, -7.294], [4.083, 3.991, -7.05], [8.092, 4.012, -7.043], [4.045, 1.966, -5.663], [4.035, 6.125, -5.789], [3.985, 10.019, -5.669], [-0.014, 1.965, -5.685], [0.014, 5.986, -5.637], [-0.015, 10.033, -5.716], [6.02, 10.033, -4.257], [6.02, 2.007, -4.257], [6.02, 6.02, -4.257], [2.007, 10.033, -4.257], [2.007, 2.007, -4.257], [2.007, 6.02, -4.257], [6.02, 12.04, -2.838], [6.02, 4.013, -2.838], [6.02, 8.027, -2.838], [2.007, 12.04, -2.838], [2.007, 4.013, -2.838], [2.007, 8.027, -2.838], [0.0, 8.027, -1.419], [0.0, 0.0, -1.419], [0.0, 4.013, -1.419], [4.013, 8.027, -1.419], [4.013, 0.0, -1.419], [4.013, 4.013, -1.419], [0.0, 10.033, 0.0], [0.0, 2.007, 0.0], [0.0, 6.02, 0.0], [4.013, 10.033, 0.0], [4.013, 2.007, 0.0], [4.013, 6.02, 0.0], [2.007, 6.02, 1.419], [2.007, 10.033, 1.419], [2.007, 2.007, 1.419], [6.02, 6.02, 1.419], [6.02, 10.033, 1.419], [6.02, 2.007, 1.419], [2.007, 8.027, 2.838], [2.007, 12.04, 2.838], [2.007, 4.013, 2.838], [6.02, 8.027, 2.838], [6.02, 12.04, 2.838], [6.02, 4.013, 2.838], [4.013, 4.013, 4.257], [4.013, 8.027, 4.257], [4.013, 0.0, 4.257], [8.027, 4.013, 4.257], [8.027, 8.027, 4.257], [8.027, 0.0, 4.257], [4.066, 5.97, 5.721], [3.846, 9.982, 5.852], [4.025, 2.118, 5.759], [8.006, 5.977, 5.673], [7.908, 9.994, 5.712], [7.837, 2.108, 5.74], [5.994, 0.138, 6.943], [1.991, 5.387, 6.997], [6.06, 5.187, 7.051], [5.967, 9.153, 7.118], [1.905, 2.48, 7.114], [5.888, 2.605, 7.424], [3.044, 8.247, 7.859], [0.476, 0.176, 8.025], [0.78, 9.483, 8.014], [2.869, 11.024, 8.876], [5.211, 6.742, 8.992], [3.972, 2.99, 8.982], [7.887, 2.915, 8.977], [1.087, 6.767, 8.971], [6.397, 10.882, 9.085], [1.905, 4.357, 9.421], [7.134, 8.4, 9.546], [7.116, 5.261, 9.616], [4.617, 9.167, 9.682], [1.977, 1.403, 9.57], [4.648, 0.608, 9.607], [1.948, 8.893, 10.36], [7.254, 0.859, 10.477], [0.613, 10.877, 10.381], [4.542, 4.884, 10.603], [3.194, 6.875, 10.543], [5.933, 2.872, 10.593], [5.902, 7.33, 11.354], [0.56, 3.346, 11.342], [3.236, 11.382, 11.333], [0.567, 6.358, 11.366], [3.276, 2.38, 11.368], [5.919, 10.392, 11.411], [7.923, 8.866, 12.136], [2.545, 4.842, 12.188], [1.247, 0.862, 12.149], [6.591, 4.873, 12.232], [3.896, 8.876, 12.213], [5.25, 0.845, 12.227], [1.881, 10.38, 12.986], [4.549, 6.379, 13.04], [7.254, 2.371, 13.046], [1.886, 7.362, 13.032], [4.586, 3.34, 13.068], [7.282, 11.388, 13.018], [7.252, 6.873, 13.873], [1.891, 2.845, 13.88], [4.573, 10.877, 13.859], [0.562, 4.86, 13.917], [3.226, 0.843, 13.886], [5.922, 8.872, 13.891], [0.569, 9.362, 14.713], [3.227, 5.344, 14.744], [5.929, 1.355, 14.752], [3.225, 8.375, 14.747], [5.907, 4.364, 14.771], [0.564, 0.359, 14.724], [1.224, 6.859, 15.59], [3.902, 2.852, 15.601], [6.585, 10.888, 15.56], [5.234, 6.856, 15.586], [7.929, 2.862, 15.607], [2.57, 10.878, 15.553], [7.247, 8.379, 16.41], [1.89, 4.368, 16.459], [4.568, 0.359, 16.411], [7.256, 5.348, 16.453], [1.903, 1.34, 16.434], [4.572, 9.358, 16.399], [4.565, 4.854, 17.295], [7.259, 0.867, 17.258], [1.895, 8.865, 17.243], [5.919, 2.871, 17.32], [0.565, 10.897, 17.268], [3.227, 6.831, 17.314], [5.924, 7.344, 18.118], [0.577, 3.35, 18.19], [3.246, 11.362, 18.088], [0.56, 6.354, 18.147], [3.22, 2.389, 18.159], [5.908, 10.405, 18.088]]}}], "notes_on_the_results": {"notes": ["at hole barriers under 0.02 eV the Fermi level is inside r²SCAN's own valence band, whose holes may hold the barrier up", "in its cell the two crystals have mixed, so the interface isn't abrupt: the barrier there is that of the mixed layer found, and not of the contact's own crystal and face, and the interface energy includes the heat of that reaction, as far as this thin cell and short search let it go", "the search could add or remove atoms at the chemical potentials given, as if from a reservoir, and the interface energy includes what that gained; had the two crystals been their only source, with pure elements left over, the same cells would give 1.29 J/m², or less if those elements reacted in turn"]}, "run_times": ["structure search with the learned potential PET-MAD, 2 runs (177 to 179 atoms): 922 to 1,540 s each on 16 vCPUs (AMD EPYC).", "r²SCAN relaxation in our DFT code (179 atoms): 272 s on 16 vCPUs (Intel Xeon).", "r²SCAN single point in our DFT code (179 atoms): 581 s on 60 vCPUs (Intel Xeon)."]}